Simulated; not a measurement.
{"formula": "C3H4BrCdN3S", "space_group": "P2_1/c", "property": "refractive index and optical absorption", "method": {"name": "r²SCAN+rVV10 by independent particles, moved to HSE06's gap, without excitons, local fields, phonons or spin–orbit coupling", "program": "dft", "known_error": "In our tests on 54 crystals with direct gaps over 1.2 eV, it missed the refractive index measured below the gap by 3% on average, while Abbe numbers were about a quarter too high, and absorption near the edge was often only half the measured."}, "notes": ["Local fields would lower the index and the absorption most for light polarised perpendicular to its chains.", "Coordinates of k are in the reciprocal axes of the conventional cell.", "The remaining notes are on the crystal's structure and ground state.", "Another structure of this formula may hold other molecules, as an isomer does, and then isn't a form of the same compound.", "The gap in r²SCAN+rVV10 is typically 20 to 30% too narrow, by our tests."], "structure": {"cell": {"a": 11.546, "b": 6.899, "c": 9.78, "beta": 115.22}, "sites": [["Cd", "4e", 0.1191, 0.2422, 0.0263], ["C", "4e", 0.1489, 0.6736, 0.7095], ["C", "4e", 0.286, 0.5954, 0.2426], ["C", "4e", 0.3707, 0.6218, 0.9167], ["N", "4e", 0.0917, 0.6874, 0.1098], ["N", "4e", 0.1781, 0.5424, 0.1311], ["N", "4e", 0.2725, 0.7287, 0.7949], ["H", "4e", 0.3333, 0.4788, 0.9227], ["H", "4e", 0.3736, 0.5125, 0.2871], ["H", "4e", 0.3966, 0.6998, 1.0228], ["H", "4e", 0.4538, 0.6087, 0.8923], ["S", "4e", 0.0694, 0.032, 0.2209], ["Br", "4e", 0.3444, 0.1151, 0.0766]], "relaxed_in": "r²SCAN+rVV10", "starting_structure": "a measured one from the Crystallography Open Database"}, "values": {"refractive_index_at_long_wavelengths": 1.85, "electronic_permittivity": 3.44, "refractive_index_at_589_nm": 1.9, "refractive_index_at_589_nm_by_polarisation": {"at 10° from c": 1.78, "along b": 1.95, "at 35° from a": 1.96}, "birefringence_at_long_wavelengths": 0.164, "birefringence_at_589_nm": 0.177, "abbe_number": 26, "onset_of_direct_absorption_at_1_per_μm_eV": 4.67, "onset_above_band_gap_eV": 0.18, "onset_of_direct_absorption_at_10_per_μm_eV": 4.84, "direct_absorption_at_589_nm_per_μm": 0, "efficiency_of_an_ideal_solar_cell_0.5_μm_thick_by_direct_absorption_percent": 0.0}, "ground_state": {"method": "r²SCAN+rVV10", "program": "dft", "energy_above_hull_meV_per_atom": 236, "magnetic_order": "none"}, "notes_on_the_results": {"notes": ["Every transition is moved up by 0.73 eV, which makes the least direct gap 4.50 eV, as in HSE06. That is also its band gap.", "The transition across r²SCAN+rVV10's least direct gap, at a point near k = (0, 0.08, 0), is weak: its Kane energy 2|p|²/m is 0.07 eV, as a mean over polarisations. The first transition at that point whose mean Kane energy is 1 eV or more lies 0.39 eV higher.", "Some polarisation reaches 1 per μm at 4.62 eV, and at 4.79 eV all of them do, a spread of 0.17 eV. The first polarisation lies along b and the last at 53° from a, 90° apart.", "Up to 12 eV, the mean ε₂, smoothed by 0.1 eV, has peaks of 3.8 at 5.6 eV, 3.9 at 7.7 eV and 3.8 at 8.5 eV.", "The onsets share the error of HSE06's gap. In our tests on crystals other than halides to which it gave 4 to 6 eV, HSE06 missed 14 measured band gaps by 0.4 eV on average, nearly always too narrow, and 28 edges of absorption by as much, either way.", "The remaining notes are on the crystal's structure and ground state.", "Its volume ends 6% smaller than in the measured structure from which it began. The calculation leaves out thermal and zero-point expansion.", "Another structure of this formula, in space group Pbcn, lies 6 meV per atom below the crystal."]}, "run_times": {"this_property": ["HSE06 single point with band energies (52 atoms, 12 k-points, bands at 8 k-points): 36 s on 32 vCPUs (AMD EPYC).", "r²SCAN+rVV10 single point with independent-particle optics (52 atoms, 30 k-points, 280 bands, k·p interpolation between the k-points): 55 s on 16 vCPUs (AMD EPYC).", "r²SCAN+rVV10 single point with independent-particle optics (52 atoms, 30 k-points, 1 k-point for the optics, 88 empty bands): 44 s on 16 vCPUs (AMD EPYC).", "Together these used 46 vCPU-minutes."]}}